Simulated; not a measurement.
{"formula": "LaY3O6", "space_group": "Ia-3", "property": "vacancy", "of": {"defect": "Y vacancy", "charge": 0}, "method": {"name": "r²SCAN supercell, relaxed in a fixed cell", "program": "dft", "known_error": "In 25 pure metals the vacancy's energy was 0.3 eV from the measured one on average and up to 1.1 eV off, and five vacancies other than O's in compounds with a gap were 0.2 to 1.1 eV too low; no alloy or metallic compound was checked, and of magnetic compounds only two oxides, whose O vacancies were 0.3 and 0.9 eV too high."}, "notes": ["It is in a supercell of 80 atoms that repeats every 10.8 Å.", "In the compound the chemical potential of Y is at most its element's, and wherever it is lower, the vacancy costs less by as much.", "Only the neutral defect was calculated, though in a crystal with a gap a charged one may cost less.", "The remaining notes are on the crystal's structure and ground state.", "The gap in r²SCAN is typically 20 to 30% too narrow, by our tests."], "caution": "Some of these results are doubtful; see the notes after them.", "values": {"formation_energy_with_its_atom_put_in_its_element_eV": 13.3, "the_same_with_no_atom_moved_eV": 15.6, "element_as": "hcp Y (space group P6_3/mmc, ferromagnetic in r²SCAN, unlike the real metal; the moments lower that metal by about 40 meV per Y atom)", "change_of_net_moment_muB": 1.0}, "structure": {"cell": {"a": 10.801}, "sites": [["La", "8a", 0, 0, 0], ["Y", "24d", 0.2787, 0, 0.25], ["O", "48e", 0.1046, 0.1466, 0.6312]], "relaxed_in": "r²SCAN", "starting_structure": "an ordered model of a disordered alloy, made by putting other elements into a structure from the Materials Project or the Crystallography Open Database and relaxing it with the learned potential PET-OMat"}, "ground_state": {"method": "r²SCAN", "program": "dft", "energy_above_hull_meV_per_atom": 26, "magnetic_order": "none"}, "notes_on_the_results": {"notes": ["Relaxing moves the nearest atoms: 6 O by between 0.30 Å inwards and 0.37 Å outwards. That counts only the distance from the site, and the whole move is up to 1.13 Å. The distances that shorten by 0.4 Å or more, to under 3.6 Å, are 1 O–O from 3.18 to 1.33 Å, 2 La–O from 4.23 to 3.03 Å and 2 O–O from 3.53 to 2.94 Å.", "The crystal's gap in r²SCAN is 4.53 eV, and the vacancy leaves 1.0 empty states in it, about 1.0 eV above the valence band. Further empty levels lie down to about 0.1 eV under the conduction band, and its filled levels lie up to about 0.2 eV above the valence band.", "Many real oxides, nitrides and halides trap a hole on one or two anions beside a cation's vacancy, and a functional without exact exchange tends to spread it. So such a vacancy's empty levels may lie much deeper in the gap, and nothing here shows that it is a shallow acceptor.", "A learned potential (PET-OMat) gave DFT its first guess. It also pushed the atoms around this vacancy to look for other minima, and found six low ones. One of those led DFT to the form that counts. Such a search can miss a still lower one. Four further starting structures for DFT had a new bond between two of the vacancy's anions. Those gave no clearly lower form. Also relaxed: the same site from another pushed guess, 0.39 eV higher (its largest move is O's 2.34 Å and its shortest new contact is O–O at 1.34 Å); the same site from another pushed guess, 0.55 eV higher (its largest move is O's 1.99 Å and its shortest new contact is O–O at 1.34 Å); the same site from another pushed guess, 0.62 eV higher (its largest move is O's 1.48 Å and its shortest new contact is O–O at 1.35 Å); the same site from another pushed guess, 0.78 eV higher; the same site from another pushed guess, 1.01 eV higher; the same site from its first guess, 1.11 eV higher."]}, "run_times": {"this_property": ["The learned potential PET-OMat, relaxations of a supercell with a vacancy (79 atoms, 1 defect position): 55 s on 16 vCPUs (Intel Xeon).", "r²SCAN relaxation in a fixed cell, 25 runs (4 k-points): from 28 s (79 atoms, 5 steps) to 3.1 min (79 atoms, spin-polarised, 18 steps) on 16 vCPUs (AMD EPYC), summing to 28 min.", "r²SCAN single point, 30 runs (79 atoms, spin-polarised): from 27 s (4 k-points) to 1.8 min (3×3×3 k-mesh) on 16 vCPUs (AMD EPYC), summing to 19 min.", "r²SCAN single point, 2 runs (40 atoms): 14 s (2×2×2 k-mesh) and 26 s (54 k-points) on 4 vCPUs (AMD EPYC).", "Together these used 13 vCPU-hours.", "Its runs, timed or not, include those on the perfect crystal, but not any shared ones behind its element's energy."]}}